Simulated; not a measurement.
{"formula": "Hf5N4", "space_group": "R-3m", "property": "core-level shift in X-ray photoemission", "of": {"line": "Hf 4f", "reference": "hafnium, in space group 194"}, "method": {"name": "r²SCAN without spin–orbit coupling, with a core electron lifted to the Fermi level on one atom in a supercell of 144 atoms, and the valence electrons relaxed (ΔSCF). Our own script subtracts the reference crystal's result", "program": "VASP 6.6.1", "known_error": "In our tests on 43 lines of metals it missed the measured shifts by 0.3 eV on average, and Pd's and Pt's in intermetallics were about 0.6 too high."}, "notes": ["The sites of Hf are numbered as the structure lists them, and a value without a site is the mean over its atoms.", "A positive shift is a higher binding energy than the reference's. The initial-state part is from the level's depth in the ground state, and the screening part is positive where the hole is screened less well than in the reference. Satellites, vibrations and surfaces are left out.", "The level's depth is from the crystal's own cell, and the screening part from two runs of the supercell with the same settings, with the hole and without. There the hole's atom is a species of its own, and the others may have softer PAW files.", "The reference was calculated at its measured structure.", "The remaining notes are on the crystal's structure and ground state.", "Another structure of this formula, one from Alexandria in space group I4/m, lies 21 meV per atom below the crystal."], "values": {"binding_energy_from_the_fermi_level_eV": 14.77, "binding_energy_shift_eV": 0.57, "initial_state_part_eV": 0.43, "screening_part_eV": 0.14, "binding_energy_from_the_fermi_level_by_site_eV": {"Hf1": 15.09, "Hf2": 14.19, "Hf3": 15.19}, "binding_energy_shift_by_site_eV": {"Hf1": 0.89, "Hf2": -0.01, "Hf3": 0.99}, "initial_state_part_by_site_eV": {"Hf1": 0.88, "Hf2": -0.07, "Hf3": 0.71}, "screening_part_by_site_eV": {"Hf1": 0.02, "Hf2": 0.06, "Hf3": 0.27}, "counted_from": "the Fermi level", "reference_counted_from": "the Fermi level"}, "structure": {"cell": {"a": 3.191, "c": 39.375}, "sites": [["Hf", "3a", 0, 0, 0], ["Hf", "6c", 0, 0, 0.1997], ["Hf", "6c", 0, 0, 0.401], ["N", "6c", 0, 0, 0.0986], ["N", "6c", 0, 0, 0.3001]], "relaxed_in": "r²SCAN", "starting_structure": "a calculated one, made by putting other elements into a structure from the Materials Project or the Crystallography Open Database and relaxing it with the learned potential PET-OMat"}, "ground_state": {"method": "r²SCAN", "program": "our DFT code", "energy_above_hull_meV_per_atom": 65, "magnetic_order": "none"}, "run_times": {"this_property": ["VASP, r²SCAN ground state with its core levels, 2 runs: 29 s (2 atoms, 5,733 k-points) and 2.2 min (9 atoms, 1,024 k-points) on 16 vCPUs.", "VASP, r²SCAN ΔSCF core-level binding energy from a ground state and a core-hole run, 4 runs: from 8.0 min (36 atoms, 48 k-points) to 2.9 h (144 atoms, 16 k-points) on 16 vCPUs (AMD EPYC), summing to 4.8 h.", "Together these used 78 vCPU-hours.", "Its runs, timed or not, include those on its reference."]}}